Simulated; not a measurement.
{"what": "The passage of one V atom through monolayer 1T-PtS₂ with two S vacancies, one in each face and as close as they can be.", "series": ["Metals through monolayer 1T-PtS₂ with two S vacancies, one in each face and as close as they can be (the metal changes)", "V through openings in monolayer 1T-PtS₂ (the opening changes)", "V through sheets with two chalcogen vacancies, one in each face and as close as they can be (the sheet changes)"], "method": "Plane-wave PAW DFT in our DFT code, with a smooth cutoff about 570 eV, Gaussian smearing of 0.01 eV, a dipole correction and a search for lower electronic states at each minimum and top. Structures, and every value that names no other method, are from r²SCAN+rVV10 on Γ alone, at its own lattice constant. The values of HSE06+rVV10, rev-vdW-DF2, RPBE are single points at those structures, and not their own minima or saddles. HSE06's rVV10 has our DFT code's own fitted damping. RPBE has no dispersion. VASP 6.6.1 repeated r²SCAN+rVV10's single points with its own PAW datasets, at 600 eV. Each value under energies includes the change that r²SCAN+rVV10 gave on a Γ-centred 3×3 k-mesh. The periodic cell is neutral, with one guest, and the sheet free-standing, with no substrate, metal film or field. Energies are static, with no zero-point or thermal terms, and with collinear spin and no spin–orbit coupling.", "search": "The learned potential PET-MAD-S 1.6 proposed the structures: it dropped the atom on up to ten spots of each face (or of one, where they're alike) and put it at 16 random places in the sheet, all within 3.3 Å of the defect's middle, and relaxed 14 ways through, of which 1 had its minima relaxed in DFT. The minima and tops given here were then relaxed in r²SCAN+rVV10, with every atom free and the cell fixed, the tops by a climbing elastic band. The atom was also dropped into the widest channel, and straight over the potential's best landing, in r²SCAN+rVV10 itself. The path is the lowest over all those hops, which may be joined through copies by symmetry. Hops that looked far lower than the highest weren't climbed. No path was tried on which the atom stays behind in place of one of the sheet's, so a lower route may exist. The landings and the path were chosen on the coarser k-mesh. In choosing the deepest minimum, three more within 0.15 eV of the lowest were also compared on the finer one.", "lab_check": "The barriers are unchecked, as we found no measured one for a metal's passage through a known opening. Against related measurements, mostly on supported sheets or bulk crystals, r²SCAN+rVV10 missed two of our marks. Taking a top under the free atom's energy plus 0.3 eV as passable, it gave 4 of 5 reported outcomes (3 of them inferred with DFT's help), but not the only one that was blocked, Au at bilayer silica. For K on graphene it gave a binding 46% (0.46 eV) stronger, and a height just over 7% lower, than those on graphite, against marks of 25% and 7%. It met our marks on 6 bond lengths in graphene's holes (1.2% off on average; 4 are EXAFS fits of N-doped carbon powders) and on adatoms' sites and magnetism (5 of 6 right, but not Co's site).", "known_errors": "The search can miss a lower path or minimum. A second one, with other random starts and twice the effort, moved 5 of 58 random cases' barriers by over 0.1 eV: one down by 0.4 eV (53%), and four up by 8 to 14%. Another learned potential led DFT to a barrier over 0.1 eV lower in 2 of 27 (by 4 to 5%), and to such a deeper minimum in 1 of 28 (by 7% of its binding). Cells about twice as large moved 10 barriers by 0.05 eV on average (1.5% of their mean, but 45% of the smallest), and their binding energies by up to 7%, though the cases that depend most on the k-mesh weren't among them. In 4 cases VASP, on the same structures, differed by up to 0.02 eV in the barrier (at most 8%) and up to 0.13 eV in the binding energy (29% of that one).", "definitions": "A minimum counts if the guest has pulled none of the sheet's atoms from its place and lies within 4.1 Å of the defect's axis, or else only where no other was found. A landing is the lowest such one that an atom dropped from that side relaxed into, which can lie within the sheet, or at which the proposed paths stopped at over 1.8 Å from the middle on that side, if the way from there has the same top. A barrier is the path's top over that landing, so it leaves out the energy to get away again afterwards. The binding energy is the free atom's and the empty sheet's, less that of the deepest minimum that counts, which needn't lie on the path. A height is over the sheet's middle plane, as that lies about the atom. The solid metal is bcc V.", "doubts": ["Some of these results are doubtful; see the notes after them."], "empty_sheet": {"cell": "Pt16S30", "unstrained_lattice_constant_A": 3.524, "faces_are_alike": true, "widest_straight_channel_radius_to_the_nuclei_A": 1.9, "cell_moment_muB": {"r²SCAN+rVV10": 0.0, "HSE06+rVV10": 0.0, "rev-vdW-DF2": 0.0, "RPBE": 0.0, "r²SCAN+rVV10 in VASP": 0.0}, "highest_filled_and_lowest_empty_level_from_the_upper_vacuum_eV": {"r²SCAN+rVV10": [-6.14, -5.29], "HSE06+rVV10": [-6.33, -5.17]}, "about": "This is the lowest form that was found from starts near the plain cut. One whose atoms have hopped to other sites could be lower.", "largest_move_as_the_opening_relaxed_A": 0.17}, "free_atom_moment_muB": {"r²SCAN+rVV10": 5.0, "HSE06+rVV10": 5.0, "rev-vdW-DF2": 5.0, "RPBE": 5.0, "r²SCAN+rVV10 in VASP": 5.0}, "outcome": "A trap lies on the path, out of which the atom has to climb about 2.3 eV in r²SCAN+rVV10, more than the barrier from above.", "energies": {"barrier_from_above_eV": {"r²SCAN+rVV10": 0.53, "HSE06+rVV10": 0.47, "rev-vdW-DF2": 0.51, "RPBE": 0.41, "r²SCAN+rVV10 in VASP": 0.53}, "binding_energy_eV": {"r²SCAN+rVV10": 5.0, "HSE06+rVV10": 4.72, "rev-vdW-DF2": 4.98, "RPBE": 4.28, "r²SCAN+rVV10 in VASP": 5.0}, "top_over_the_free_atom_eV": {"r²SCAN+rVV10": -4.41, "HSE06+rVV10": -4.08, "rev-vdW-DF2": -4.48, "RPBE": -3.71, "r²SCAN+rVV10 in VASP": -4.42}, "top_over_the_deepest_minimum_eV": {"r²SCAN+rVV10": 0.58, "HSE06+rVV10": 0.64, "rev-vdW-DF2": 0.5, "RPBE": 0.57, "r²SCAN+rVV10 in VASP": 0.58}, "deepest_minimum_over_the_solid_metal_eV": {"r²SCAN+rVV10": -0.08}, "top_over_the_solid_metal_eV": {"r²SCAN+rVV10": 0.5}}, "agreement": {"barrier_from_above": "The 4 functionals span 0.12 eV (23% of r²SCAN+rVV10's value), and agree on the sign.", "binding_energy": "The 4 functionals span 0.72 eV (14% of r²SCAN+rVV10's value), and agree on the sign.", "top_over_the_free_atom": "The 4 functionals span 0.77 eV (17% of r²SCAN+rVV10's value), and agree on the sign."}, "landing_from_above": {"height_A": 1.21, "nearest_neighbours_A": {"Pt": [2.35, 2.35, 2.37]}, "guest_hirshfeld_moment_muB": 1.41, "guest_bader_charge_e": 1.25, "largest_move_of_a_sheet_atom_A": 0.23, "cell_moment_muB": {"r²SCAN+rVV10": 1.0, "HSE06+rVV10": 1.0, "rev-vdW-DF2": 1.0, "RPBE": 1.0, "r²SCAN+rVV10 in VASP": 1.0}, "highest_filled_and_lowest_empty_level_from_the_upper_vacuum_eV": {"r²SCAN+rVV10": [-5.96, -4.87], "HSE06+rVV10": [-6.2, -4.73]}}, "deepest_minimum": {"height_A": 1.09, "nearest_neighbours_A": {"S": [2.33, 2.35, 2.55], "Pt": [2.41, 2.81]}, "guest_hirshfeld_moment_muB": 2.02, "guest_bader_charge_e": 1.38, "sheet_bonds_opened": ["Pt–S from 2.41 to 4.06 Å"], "sheet_bonds_made": ["Pt–Pt from 3.18 to 2.77 Å", "Pt–Pt from 3.39 to 2.67 Å"], "largest_move_of_a_sheet_atom_A": 1.34, "cell_moment_muB": {"r²SCAN+rVV10": 3.0, "HSE06+rVV10": 3.0, "rev-vdW-DF2": 1.0, "RPBE": 3.0, "r²SCAN+rVV10 in VASP": 3.0}, "highest_filled_and_lowest_empty_level_from_the_upper_vacuum_eV": {"r²SCAN+rVV10": [-5.9, -5.24], "HSE06+rVV10": [-6.21, -5.01]}}, "top_of_the_path": {"height_A": 1.29, "nearest_neighbours_A": {"Pt": [2.33, 2.41, 2.6]}, "guest_hirshfeld_moment_muB": 1.78, "guest_bader_charge_e": 1.31, "sheet_bonds_opened": ["Pt–S from 2.41 to 3.15 Å"], "largest_move_of_a_sheet_atom_A": 0.58, "cell_moment_muB": {"r²SCAN+rVV10": 1.0, "HSE06+rVV10": 1.0, "rev-vdW-DF2": 1.0, "RPBE": 1.0, "r²SCAN+rVV10 in VASP": 1.0}, "highest_filled_and_lowest_empty_level_from_the_upper_vacuum_eV": {"r²SCAN+rVV10": [-5.82, -5.28], "HSE06+rVV10": [-6.23, -5.22]}, "energy_of_bending_the_sheet_alone_eV": 1.5}, "lower_minimum_with_an_atom_of_the_sheet_out_of_its_place": {"under_the_deepest_that_counts_eV": 1.58, "height_A": 0.02, "from_the_axis_A": 2.28, "nearest_neighbours_A": {"S": [2.21, 2.32, 2.35, 2.36], "Pt": [2.4, 3.06, 3.07]}, "sheet_bonds_opened": ["Pt–S from 2.41 to 4.65 Å", "Pt–S from 2.41 to 3.52 Å", "Pt–S from 2.35 to 3.08 Å", "Pt–S from 2.35 to 3.22 Å"], "sheet_bonds_made": ["Pt–Pt from 3.18 to 2.57 Å", "Pt–Pt from 3.39 to 2.56 Å"]}, "path": {"about": "From above to below, in r²SCAN+rVV10, without the finer mesh. Energies count from the landing from above, and the images' include the smearing's entropy.", "steps": [{"minimum_eV": 0.0, "height_A": 1.21, "nearest_neighbours_A": {"Pt": [2.35, 2.35, 2.37]}}, {"hop": "climbed", "top_eV": 0.7, "images_height_A": [1.21, 1.24, 1.29, 1.18, 1.09], "images_eV": [0.0, 0.3, 0.7, 0.06, 0.02], "images_cell_moment_muB": [1.0, 1.0, 1.0, 3.0, 3.0]}, {"minimum_eV": 0.02, "height_A": 1.09, "nearest_neighbours_A": {"S": [2.33, 2.35, 2.55], "Pt": [2.41, 2.81]}}, {"hop": "a copy of another by symmetry", "top_eV": 0.04, "images_height_A": [1.09, 1.01, 0.71, 0.38, 0.13, 0.02], "images_eV": [0.02, 0.04, -0.51, -1.28, -1.52, -1.58], "images_cell_moment_muB": [3.0, 1.0, 1.0, 1.0, 1.0, 1.0]}, {"minimum_eV": -1.58, "height_A": 0.02, "nearest_neighbours_A": {"S": [2.21, 2.32, 2.35, 2.36], "Pt": [2.4, 3.06, 3.07]}}, {"hop": "climbed", "top_eV": -0.79, "images_height_A": [0.02, 0.11, 0.11, -0.01, -0.19, -0.26], "images_eV": [-1.58, -1.52, -1.2, -0.79, -1.03, -1.16], "images_cell_moment_muB": [1.0, 1.0, 1.0, 1.0, 1.0, 1.0]}, {"minimum_eV": -1.16, "height_A": -0.26, "nearest_neighbours_A": {"S": [2.2, 2.22, 2.25], "Pt": [2.22, 2.85, 2.89]}}, {"hop": "not climbed, as it looked far lower than the highest"}, {"minimum_eV": -1.58, "height_A": -0.02, "nearest_neighbours_A": {"S": [2.21, 2.32, 2.35, 2.36], "Pt": [2.4, 3.06, 3.07]}}, {"hop": "climbed", "top_eV": 0.04, "images_height_A": [-0.02, -0.13, -0.38, -0.71, -1.01, -1.09], "images_eV": [-1.58, -1.52, -1.28, -0.51, 0.04, 0.02], "images_cell_moment_muB": [1.0, 1.0, 1.0, 1.0, 1.0, 3.0]}, {"minimum_eV": 0.02, "height_A": -1.09, "nearest_neighbours_A": {"S": [2.33, 2.35, 2.55], "Pt": [2.41, 2.81]}}, {"hop": "a copy of another by symmetry", "top_eV": 0.7, "images_height_A": [-1.09, -1.18, -1.29, -1.24, -1.21], "images_eV": [0.02, 0.06, 0.7, 0.3, 0.0], "images_cell_moment_muB": [3.0, 3.0, 1.0, 1.0, 1.0]}, {"minimum_eV": 0.0, "height_A": -1.21, "nearest_neighbours_A": {"Pt": [2.35, 2.35, 2.37]}}], "crosses_this_far_from_the_axis_A": 2.3}, "structures": {"about": "Cartesian positions in Å, from r²SCAN+rVV10, of the guest and of 24 of the sheet's atoms about its way.", "cell": [[14.094, 0.0, 0.0], [-7.047, 12.206, 0.0], [0.0, 0.0, 16.0]], "empty": ["Pt -0.80 1.38 0.00", "S -0.84 3.47 1.19", "S -2.58 2.47 -1.19", "Pt 2.62 -4.54 0.00", "Pt 0.80 -1.38 0.00", "S 2.58 -2.47 1.19", "S 0.84 -3.47 -1.19", "Pt 2.59 1.50 -0.08", "S 4.33 0.50 1.22", "S 2.55 -0.49 -1.29", "Pt 0.87 4.53 -0.05", "S 2.60 3.50 1.22", "S 0.85 2.45 -1.29", "Pt 4.35 -1.51 -0.05", "S 4.38 -3.56 -1.29", "S 6.16 -0.50 -1.25", "S 4.42 2.55 -1.22", "Pt -4.35 1.51 0.05", "S -2.55 0.49 1.29", "S -4.33 -0.50 -1.22", "Pt -0.87 -4.53 0.05", "Pt -2.59 -1.50 0.08", "S -0.85 -2.45 1.29", "S -2.60 -3.50 -1.22"], "landing_from_above": ["V 0.91 0.53 1.23", "Pt -0.90 1.46 0.07", "S -0.88 3.55 1.22", "S -2.75 2.57 -1.31", "Pt 2.63 -4.57 -0.01", "Pt 0.81 -1.51 0.07", "S 2.63 -2.54 1.22", "S 0.86 -3.67 -1.31", "Pt 2.66 1.54 -0.02", "S 4.39 0.51 1.24", "S 2.55 -0.50 -1.22", "Pt 0.87 4.55 -0.03", "S 2.63 3.55 1.24", "S 0.84 2.45 -1.22", "Pt 4.38 -1.52 -0.03", "S 4.39 -3.56 -1.27", "S 6.17 -0.50 -1.25", "S 4.55 2.63 -1.34", "Pt -4.40 1.52 0.03", "S -2.63 0.50 1.30", "S -4.34 -0.50 -1.22", "Pt -0.88 -4.57 0.03", "Pt -2.60 -1.50 0.08", "S -0.88 -2.53 1.30", "S -2.60 -3.51 -1.22"], "deepest_minimum": ["V 1.32 -0.85 0.96", "Pt -0.72 1.41 -0.03", "S -0.85 3.52 1.20", "S -2.57 2.46 -1.23", "Pt 2.63 -4.54 0.00", "Pt -0.13 -1.14 -0.93", "S 2.79 -2.61 1.46", "S 0.82 -3.59 -1.35", "Pt 2.55 1.51 0.06", "S 4.35 0.50 1.33", "S 2.43 -0.54 -1.06", "Pt 0.89 4.56 -0.03", "S 2.62 3.54 1.27", "S 0.92 2.50 -1.25", "Pt 4.40 -1.54 0.06", "S 4.40 -3.53 -1.23", "S 6.13 -0.49 -1.22", "S 4.46 2.56 -1.19", "Pt -4.33 1.50 0.03", "S -2.49 0.48 1.24", "S -4.32 -0.53 -1.21", "Pt -0.84 -4.56 0.04", "Pt -2.58 -1.54 0.06", "S -0.69 -2.41 1.16", "S -2.60 -3.55 -1.21"], "top_of_the_path": ["V 1.25 0.03 1.21", "Pt -0.75 1.32 0.17", "S -0.87 3.45 1.24", "S -2.66 2.55 -1.22", "Pt 2.61 -4.51 0.07", "Pt 0.49 -1.37 -0.49", "S 2.75 -2.46 1.41", "S 0.89 -3.62 -1.30", "Pt 2.68 1.51 -0.04", "S 4.40 0.50 1.23", "S 2.56 -0.46 -1.36", "Pt 0.87 4.52 0.02", "S 2.66 3.52 1.25", "S 0.85 2.42 -1.16", "Pt 4.36 -1.50 -0.05", "S 4.36 -3.56 -1.23", "S 6.15 -0.49 -1.28", "S 4.57 2.65 -1.33", "Pt -4.36 1.51 0.07", "S -2.59 0.43 1.30", "S -4.37 -0.48 -1.25", "Pt -0.88 -4.57 -0.01", "Pt -2.66 -1.55 0.03", "S -0.83 -2.45 1.08", "S -2.64 -3.56 -1.28"]}, "notes_on_the_results": {"doubts": ["The finer k-mesh moved r²SCAN+rVV10's barrier from 0.70 to 0.53 eV, so it probably depends on the cell's size too."]}, "run_times": ["relaxation with r²SCAN+rVV10 in our DFT code (3 atoms): 8 s on 8 vCPUs (AMD EPYC).", "starting structures, relaxed by the learned potential PET-MAD-S 1.6 (46 atoms): 41 s on 4 vCPUs (AMD EPYC).", "r²SCAN+rVV10 relaxations in our DFT code, with searches for lower electronic states, 26 runs (46 to 47 atoms): 76 to 1,811 s each on 16 vCPUs (AMD EPYC, Intel Xeon, Intel Xeon Platinum 8488C).", "a search for resting places and paths, by the learned potential PET-MAD-S 1.6 (47 atoms): 911 s on 8 vCPUs (Intel Xeon).", "r²SCAN+rVV10 climbing elastic band in our DFT code, with a search for lower electronic states at its top, 5 runs (47 atoms): 795 to 1,903 s each on 16 vCPUs (AMD EPYC, Intel Xeon).", "single points in our DFT code, with searches for lower electronic states, by r²SCAN+rVV10, rev-vdW-DF2, RPBE, 7 runs (1 to 47 atoms): 300 to 1,105 s each on 16 vCPUs (AMD EPYC, AMD EPYC 9755, Intel Xeon).", "HSE06+rVV10 single point in our DFT code, started from r²SCAN+rVV10's, with searches for lower electronic states, 3 runs (47 atoms): 32 to 35 s each on one H100.", "single points in our DFT code, with searches for lower electronic states, by r²SCAN+rVV10 (46 atoms): 393 s on 16 vCPUs (Intel Xeon).", "HSE06+rVV10 single point in our DFT code, started from r²SCAN+rVV10's, with searches for lower electronic states, 2 runs (1 to 46 atoms): 17 to 42 s each on one H200.", "r²SCAN+rVV10 relaxation of the solid metal in our DFT code (1 atoms): 28 s on 8 vCPUs (AMD EPYC)."]}